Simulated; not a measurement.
{"formula": "MgCo5Al4", "space_group": "P4/mmm", "property": "relaxed structure and formation energy", "method": {"name": "r²SCAN", "program": "dft", "known_error": "On magnetic metals in our tests, it missed measured formation enthalpies by 0.08 eV per atom and volumes by 2% on average. Its competing phases and elements may have used any of our builds. Put on one zero, their energies agreed within 0.13 meV per atom in nine of ten, but about one magnetic run in fifty ended in another state."}, "notes": ["A learned potential took the relaxation's first steps, and DFT finished it. No distortion of lower symmetry was looked for, except any that an order of spins or orbitals brings, so the crystal may be unstable against one.", "The hull is built from a list of measured and predicted phases of these elements, in the same method. Most of those were relaxed by a learned potential and then loosely by DFT, which in a few left the potential's cell as it was.", "In our tests the cohesive energies of 22 transition metals missed by 0.4 eV per atom on average, and a compound carries its elements' errors in proportion.", "The states at the Fermi level are averaged over about 0.1 eV.", "A label such as Co1 counts that element's sites, in the structure's order.", "The formation energy is relative to hcp Mg, ferromagnetic fcc Co (lower in r²SCAN than its usual form) and fcc Al.", "Our list of phases has no other structure of this formula, so none was compared.", "r²SCAN puts the magnetic metals Cr, Fe and Co too low in energy beside many of their compounds, so one that has been made can seem unstable, most of all where that element is among its competing phases. In our tests, the formation energies of CoSb, Co₂P, Zr₂Co, HfCo₂, FeGe, FeSi and Cr₃Si lay about 0.1 to 0.2 eV per atom above measured ones, but those of Pt's alloys with Cr or Fe (CrPt₃, FePt, FePt₃ and Fe₃Pt) lay about as far below."], "caution": "Some of these results are doubtful; see the notes after them.", "structure": {"cell": {"a": 2.857, "c": 14.35}, "sites": [["Mg", "1a", 0, 0, 0], ["Co", "1d", 0.5, 0.5, 0.5], ["Co", "2h", 0.5, 0.5, 0.1132], ["Co", "2h", 0.5, 0.5, 0.3053], ["Al", "2g", 0, 0, 0.2046], ["Al", "2g", 0, 0, 0.4017]], "relaxed_in": "r²SCAN", "before_relaxation": {"source": "a calculated one from the Alexandria database", "space_group": "P4/mmm", "cell": {"a": 2.874, "c": 14.539}, "sites": [["Mg", "1a", 0, 0, 0], ["Co", "1d", 0.5, 0.5, 0.5], ["Co", "2h", 0.5, 0.5, 0.1139], ["Co", "2h", 0.5, 0.5, 0.3056], ["Al", "2g", 0, 0, 0.2044], ["Al", "2g", 0, 0, 0.4017]]}}, "values": {"formation_energy_eV_per_atom": -0.365, "energy_above_hull_meV_per_atom": 65, "cohesive_energy_eV_per_atom": 4.34, "band_gap_eV": 0.0, "states_at_fermi_level_per_eV_per_atom": 0.23, "unenhanced_sommerfeld_coefficient_mJ_per_K2_per_mol_of_atoms": 0.54, "density_g_per_cm3": 6.05, "volume_Å3_per_atom": 11.72, "magnetic_order": "antiferromagnetic", "kind_of_order_is_decided_in_this_method": true, "net_moment_μB_per_formula_unit": 0.0, "dimensions_of_bonding": 3, "is_polar": false, "nearest_neighbours_Å": {"Co–Al": 2.41, "Mg–Co": 2.59}, "neighbours": {"Mg": "8 Co at 2.59 Å, 4 Mg at 2.86 Å and 2 Al at 2.94 Å", "Co1": "8 Al at 2.46 Å and 6 Co (2 at 2.79 and 4 at 2.86 Å)", "Co2": "4 Al at 2.41 Å, 4 Mg at 2.59 Å and 5 Co (1 at 2.76 and 4 at 2.86 Å)", "Co3": "8 Al (4 at 2.45 and 4 at 2.48 Å) and 6 Co (1 at 2.76, 1 at 2.79 and 4 at 2.86 Å)", "Al1": "8 Co (4 at 2.41 and 4 at 2.48 Å), 5 Al (1 at 2.83 and 4 at 2.86 Å) and 1 Mg at 2.94 Å", "Al2": "8 Co (4 at 2.45 and 4 at 2.46 Å) and 6 Al (1 at 2.82, 1 at 2.83 and 4 at 2.86 Å)"}, "lowest_mixture_of_other_formulas": [{"formula": "CoAl", "space_group": "Pm-3m", "share_of_atoms": 0.8, "formation_energy_eV_per_atom": -0.537, "structure_is_from": "the Materials Project"}, {"formula": "Co", "share_of_atoms": 0.1}, {"formula": "Mg", "share_of_atoms": 0.1}], "energy_above_that_mixture_meV_per_atom": 65}, "notes_on_the_results": {"notes": ["The relaxed crystal is itself among the listed phases, one from Alexandria.", "DFT often gives a metal weak moments that the real one lacks, so this one's may not be real.", "In its magnetic order, a distortion strains the crystal by up to 0.7%, which is averaged out in the structure that is given.", "Its electrons could fill whole bands, but these overlap the next by at least 1.16 eV."]}, "run_times": {"relaxation_and_ground_state": ["The learned potential PET-OMat, first guess at the structure, which DFT may not use (10 atoms): 8 s on 4 vCPUs (AMD EPYC).", "r²SCAN single point, 7 runs (10 atoms): from 7 s (392 k-points, light settings) to 29 s (784 k-points, spin-polarised) on 4 vCPUs (AMD EPYC), summing to 2.0 min.", "r²SCAN single point, 11 runs (spin-polarised): from 11 s (10 atoms, 864 k-points) to 58 s (20 atoms, 200 k-points, light settings) on 16 vCPUs (AMD EPYC), summing to 4.4 min.", "r²SCAN relaxation, 3 runs (spin-polarised): from 17 s (10 atoms, 324 k-points, 7 steps) to 27 s (20 atoms, 160 k-points, 6 steps) on 16 vCPUs (AMD EPYC), summing to 67 s.", "r²SCAN single point (20 atoms, 196 k-points, spin-polarised, light settings): 51 s on 16 vCPUs (AMD EPYC).", "r²SCAN single point with band energies (20 atoms, 392 k-points, bands at 184 k-points, spin-polarised): 55 s on 16 vCPUs (AMD EPYC).", "Together these used 2.1 vCPU-hours."]}}